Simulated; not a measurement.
{"material": "amorphous In₄₁Sn₃₂Zn₂₇ oxide", "nominal_atomic_percent": {"In": 16.24, "O": 60.4, "Sn": 12.67, "Zn": 10.69}, "how_its_cells_were_made": "The learned potential PET-MAD-S 1.6 cooled 6 melts of about 98 atoms (starting temperature 3500 to 3800 K) at 77 to 85 K/ps, with its pressure corrected to DFT's, to 45% of their starting temperature, and then to 300 K in a few ps. VASP, in r²SCAN+rVV10 without spin, then relaxed each glass's atoms and volume at 0 K. Springs kept the hot anions from pairing. So fast a quench leaves more disorder than a real glass has, and the composition may really crystallise or unmix.", "cell": "Number 4 of 6. One cell's values scatter about the glass's.", "atoms_in_the_cell": {"In": 16, "O": 58, "Sn": 12, "Zn": 10}, "structure": {"method": "A learned potential's quench, last relaxed in r²SCAN+rVV10 by our DFT code.", "cubic_cell_side_angstrom": 10.729, "positions_angstrom": {"In": [[2.45, 9.79, 1.37], [6.19, 5.95, 9.47], [2.45, 0.42, 8.3], [2.28, 3.91, 2.69], [10.3, 9.83, 2.69], [1.1, 1.8, 0.14], [6.24, 0.18, 6.83], [6.3, 3.13, 7.6], [10.6, 5.54, 1.59], [4.57, 8.99, 9.2], [3.53, 3.55, 9.45], [0.31, 8.63, 6.4], [2.97, 6.23, 7.31], [3.59, 3.32, 5.99], [4.56, 1.3, 3.81], [0.01, 8.89, 10.1]], "O": [[5.29, 1.88, 6.09], [4.31, 6.96, 8.92], [1.98, 4.71, 6.13], [3.35, 5.66, 1.95], [5.94, 5.13, 3.19], [3.94, 8.32, 3.46], [0.69, 10.54, 7.23], [9.13, 0.91, 2.92], [2.29, 5.23, 9.3], [1.47, 10.29, 10.16], [7.53, 4.36, 8.89], [3.17, 2.68, 0.75], [4.45, 4.38, 7.58], [10.12, 2.05, 6.19], [8.99, 8.16, 6.53], [7.61, 1.5, 8.05], [9.93, 1.79, 9.68], [1.02, 5.54, 3.3], [7.08, 6.9, 4.7], [1.15, 8.52, 2.28], [7.1, 6.71, 7.71], [9.72, 7.36, 9.12], [3.73, 3.18, 3.95], [0.03, 10.15, 4.72], [10.22, 4.68, 7.65], [6.12, 7.94, 1.98], [8.08, 10.63, 5.82], [6.75, 0.54, 0.57], [4.06, 0.18, 9.73], [6.49, 9.59, 8.51], [9.37, 9.02, 0.9], [7.9, 2.95, 3.85], [8.22, 3.11, 1.09], [0.96, 0.65, 1.9], [1.04, 6.84, 0.12], [4.78, 5.07, 10.65], [6.37, 0.34, 3.44], [9.98, 4.9, 10.39], [8.59, 8.72, 3.3], [0.57, 3.45, 1.5], [1.91, 7.98, 5.31], [0.94, 2.66, 4.26], [3.66, 9.63, 7.34], [5.78, 9.28, 5.54], [1.27, 7.31, 7.88], [3.04, 0.03, 4.66], [9.45, 5.1, 5.13], [6.95, 4.52, 6.05], [9.14, 9.97, 8.95], [8.65, 5.96, 2.25], [5.54, 2.51, 1.97], [4.25, 6.91, 5.86], [4.11, 0.18, 1.89], [3.64, 8.37, 0.32], [5.36, 2.55, 9.5], [7.31, 7.51, 10.3], [1.93, 2.29, 9.08], [2.37, 1.81, 6.62]], "Sn": [[4.84, 1.41, 0.38], [1.21, 0.85, 5.38], [3.73, 8.89, 5.4], [0.18, 3.93, 5.81], [8.09, 8.3, 8.47], [0.35, 5.89, 9.04], [7.4, 1.7, 2.23], [8.82, 3.36, 10.0], [3.15, 6.47, 0.09], [7.72, 4.96, 4.05], [7.99, 7.74, 1.54], [7.72, 8.79, 5.03]], "Zn": [[5.94, 6.22, 6.18], [8.49, 5.38, 7.02], [8.68, 1.46, 4.9], [5.05, 4.36, 1.72], [10.52, 2.17, 2.7], [9.7, 0.9, 7.83], [5.43, 9.58, 2.48], [5.14, 6.83, 3.31], [1.97, 7.24, 3.48], [7.64, 0.33, 9.66]]}}, "density": {"method": "The volume that VASP's r²SCAN+rVV10 gave after the learned potential's quench.", "known_error": "It was 4% from the measured density (root mean square) in 45 oxide glasses and dense films.", "g_per_cm3": 6.51}, "thermal_conductivity": {"method": "Calculated by the harmonic theory of Allen and Feldman, in r²SCAN+rVV10 without spin, by our plane-wave PAW DFT code. That relaxed the cell's atoms again at its volume, to 0.003 eV/Å, and found its force constants by perturbation theory, at 500 eV and Γ. They were interpolated to 4×4×4 wavevectors, with the long-ranged forces of the Born charges. A mode's diffusivity sums its couplings to the others by the heat flux, and we gave that sum's delta function a Gaussian's standard deviation of 1 meV, which is four spacings of the lower half of the modes. The modes have Bose–Einstein statistics, and the structure is frozen at every temperature. Anharmonicity, the long free paths of sound waves, any electrons' heat and a film's interfaces are left out.", "known_error": "It usually reads low, and it failed its check on films. For about 55 bulk oxide glasses at room temperature, it gave a median 0.8 of the measured value, and 0.65 to 1.1 for eight in ten. About a quarter of those were measured as diffusivities, which we multiplied by our own heat capacities. For 19 oxide and nitride films the median was 0.8 too, but that range was 0.5 to 1.6, and it predicted the changes between one laboratory's films no better than assuming none. In–Zn and In–Ga–Zn oxides read 0.45 to 0.75, and no oxide of Hf or Zr could be checked. Other temperatures are nearly unchecked, and the cold values can be much lower still, as Si₃N₄'s was at 100 K.", "at_300_k_w_per_m_k": 0.791, "along_x_y_and_z_at_300_k_w_per_m_k": [0.817, 0.782, 0.774], "by_temperature_w_per_m_k": {"100 K": 0.452, "150 K": 0.591, "200 K": 0.684, "250 K": 0.748, "300 K": 0.791, "400 K": 0.844, "500 K": 0.872, "600 K": 0.888}}, "dielectric_response": {"method": "Perturbation theory in r²SCAN+rVV10 by our DFT code, on a shifted 2×2×2 mesh, with the ions' part from the harmonic modes at Γ. One soft mode can dominate that part in a cell.", "known_error": "These weren't themselves checked against measurements. In 356 oxide cells both constants were a median 2% above those of a method in VASP, whose static constant erred by about 25% against measured oxides. That one was 1.6 to 1.8 times too high for five of nine films with much La or Zr, and only 0.4 to 0.6 of the four highest measured constants, those of Nb₂O₅, SrTa₂O₆, LaLuO₃ and a bismuth borate.", "electronic_dielectric_constant": 4.39, "static_dielectric_constant": 19.1, "mean_born_charges_e": {"In": 3.26, "O": -2.1, "Sn": 4.0, "Zn": 2.18}}, "run_times": ["r²SCAN+rVV10 relaxation, perturbation theory with a field and Allen–Feldman sums in our DFT code (96 atoms): 625 s on 16 vCPUs (AMD EPYC)."]}